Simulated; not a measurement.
{"fragment": "CH3CHCHC(CH3)O", "formula": "C5H8O", "face": "RhAl(110)", "about": "Part of a network of reactions for the thermal atomic layer deposition of RhAl on itself. The slab was cut from the crystal at rev-vdW-DF2's lattice (a = 2.990 Å), and is 6.4 Å thick, with its lowest 50% of atoms held and Al and Rh outermost. In rev-vdW-DF2 it had the lowest surface energy of 8 endings of 5 low-index faces that aren't polar, each in its smallest cell, at chemical potentials midway between those of the film's equilibria with its two neighbouring solids. In rev-vdW-DF2's tests of this slab with Cl, CO and an adatom, a finer k-mesh than the energies' moved an energy of adsorption by up to 0.04 eV (2.3%), a wider cell (where the site was the same) by 0.009 eV (0.5%), and more held layers by 0.06 eV (3.7%), where the percentages are of those energies' mean size.", "method": "Plane-wave PAW DFT. rev-vdW-DF2 made the structures and vibrations, from starts that learned potentials proposed, and r²SCAN+rVV10, optB88-vdW and RPBE are single points on those structures. optB88-vdW is close kin to rev-vdW-DF2, so their agreement shows little, and RPBE has no dispersion, so it binds large fragments too weakly. A star marks what is adsorbed. Each fragment is alone in its cell on a clean face, where a film that grows is crowded and rough. Energies are electronic, with no zero-point energy unless they say so. The slab is Al32Rh32, with its lowest 32 atoms held, in a cell of 1.01 nm² by 25 Å, with a dipole correction. Its k-mesh is 2×2 shifted for structures and 3×3 for energies, which are extrapolated from a Gaussian smearing of 0.2 eV. Each energy had a search for lower electronic states. rev-vdW-DF2's also tested for a magnet, and the other methods have spin only where it found one. Free molecules and solids were relaxed in rev-vdW-DF2 too, in cells and meshes of their own, and each method has one cutoff for them and the slab. Atoms count as bonded within 1.22 times the sum of their covalent radii plus 0.1 Å, and hollows of different stacking aren't told apart. Wavenumbers are with the slab held still, so by the reduced mass the stretch of a bond to one of its atoms is too low, by up to about half where that atom is much the lighter.", "search": "The learned potential PET-MAD relaxed 112 starts, which were made by docking it at random sites. It then tried 96 changes to the lowest. Another learned potential relaxed 144 more starts. DFT relaxed 5 of the proposed structures.", "known_errors": ["Against 9 binding energies of H, O and small molecules on Ru, Rh and Ir, derived from measurements, the mean absolute error was 0.33 eV (29% of the mean size) in rev-vdW-DF2, 0.49 (43%) in r²SCAN+rVV10, 0.33 (29%) in optB88-vdW and 0.29 (25%) in RPBE. In rev-vdW-DF2, all of them were too strong. RPBE's error is mostly that of NH₃ and two alkanes, which it binds too weakly or not at all. In rev-vdW-DF2, 7 differences between them of over 0.2 eV (0.61 on average) were 25% off, and 100% had the right sign. So rev-vdW-DF2 missed our pass mark (0.2 eV and 25%, with differences under 50% off and 85% right in sign). Trends between faces are barely tested. No measured case had a halogen, a precursor or a large ligand, or was on Mo or a compound.", "A random 75 early fragments were searched again, about three times as hard and from another seed. In rev-vdW-DF2 that found a state over 0.1 eV lower (3% of a mean formation energy) in 6 of them, by at most 0.8 eV. The larger ones among them had had about 50 to 65 starts on PET-MAD, where later ones have 112."], "adsorption_energy_eV": {"reaction": "CH3CHCHC(CH3)O(g) → CH3CHCHC(CH3)O*", "rev-vdW-DF2": -1.73, "r²SCAN+rVV10": -1.94, "optB88-vdW": -1.72, "RPBE": -0.23, "range": "1.71 eV, 122% of their mean size (0.22 eV without RPBE)", "signs": "agree"}, "formation_energy_eV": {"reaction": "5 CH4(g) + H2O(g) → CH3CHCHC(CH3)O* + 7 H2(g)", "rev-vdW-DF2": 3.66, "r²SCAN+rVV10": 4.14, "optB88-vdW": 3.59, "RPBE": 5.74, "range": "2.15 eV, 50% of their mean size (0.55 eV without RPBE)", "signs": "agree"}, "desorption": {"about": "Whole, by detailed balance with an ideal gas, assuming that every collision sticks with no barrier, on 15 sites a nm². It may react sooner. The adsorbate's atoms vibrate harmonically on a rigid slab, with imaginary modes and those under 50 cm⁻¹ raised to that, which understates the entropy of what is loosely bound.", "°C": [200, 300, 400], "rev-vdW-DF2_zero_point_change_on_adsorbing_eV": 0.02, "free_energy_of_adsorption_at_10_Pa_eV": {"rev-vdW-DF2": [-0.26, 0.05, 0.35], "r²SCAN+rVV10": [-0.46, -0.16, 0.14], "optB88-vdW": [-0.24, 0.07, 0.37]}, "log10_rate_constant_per_s": {"rev-vdW-DF2": [1.2, 4.3, 6.5], "r²SCAN+rVV10": [-1.0, 2.5, 4.9], "optB88-vdW": [1.4, 4.5, 6.6], "range": [2.4, 2.0, 1.7]}, "unbound_at_this_structure_or_too_weakly_bound_for_a_rate_in": ["RPBE"]}, "in_rev-vdW-DF2": {"bonded": "C to 1 Rh (×3); O to 1 Al", "bonds_to_the_slab_Å": {"C5–Rh(s)": [2.21], "C7–Rh(s)": [2.33], "C9–Rh(s)": [2.37], "O14–Al(s)": [1.82]}, "own_bonds_Å": {"C1–C5": 1.52, "C5–C7": 1.47, "C7–C9": 1.43, "C9–C10": 1.51, "C9–O14": 1.35}, "bader_charge_e": -0.85, "bader_charges_e": {"C1": 0.01, "C5": -0.1, "C7": -0.11, "C9": 0.52, "C10": 0.03, "O14": -1.3}, "work_function_eV": {"clean": 5.05, "with_it": 4.45}, "d_band_centre_of_the_bonded_atoms_when_clean_eV": -1.61, "largest_move_of_a_slab_atom_Å": 0.18, "wavenumbers_cm-1": "65 78 106 170 197 221 252 256 267 308 382 407 462 573 587 804 854 865 917 977 997 1007 1064 1122 1166 1251 1280 1352 1354 1404 1407 1426 1435 1439 2886 2913 2928 2968 2974 2995 3026 3035", "poses_and_their_eV_above_it_on_the_structures_mesh": [["C to 1 Rh (×3); O to 1 Al", 0.0], ["C to 1 Rh (×3); O to 1 Al and 1 Rh", 0.08], ["C to 1 Rh (×2); O to 1 Al", 0.21], ["C to 1 Rh (×3); O to 2 Al", 0.21]], "structure_Å": "C1 0.00 0.00 2.88; H2 -0.99 0.33 2.51; H3 0.68 0.87 2.85; H4 -0.13 -0.29 3.94; C5 0.56 -1.16 2.08; H6 1.59 -1.40 2.38; C7 -0.28 -2.37 2.09; H8 -1.27 -2.28 2.55; C9 0.30 -3.67 2.08; C10 -0.27 -4.76 2.96; H11 -1.36 -4.71 3.02; H12 0.15 -4.62 3.98; H13 0.03 -5.76 2.63; O14 1.63 -3.78 1.85; Rh(s) 0.99 -0.89 -0.07; Rh(s) -0.71 -3.27 -0.02; Al(s) 2.02 -3.35 0.12"}, "run_times": ["a search for a fragment's poses with the learned potential PET-MAD (78 atoms): 485 s on 16 vCPUs (AMD EPYC).", "relaxations with a learned potential, and not DFT (78 atoms): 21 s on one shared H100.", "rev-vdW-DF2 relaxation of a slab, 6 runs (64 to 78 atoms): 21 to 392 s each on 16 vCPUs (AMD EPYC, Intel Xeon).", "rev-vdW-DF2 single point on a slab, with a search for lower electronic states, 3 runs (64 to 78 atoms): 12 to 163 s each on 16 vCPUs (AMD EPYC).", "r²SCAN+rVV10 single point on a slab, with a search for lower electronic states, 2 runs (64 to 78 atoms): 72 to 143 s each on 16 vCPUs (AMD EPYC, Intel Xeon).", "optB88-vdW single point on a slab, with a search for lower electronic states, 2 runs (64 to 78 atoms): 21 to 44 s each on 16 vCPUs (AMD EPYC).", "RPBE single point on a slab, with a search for lower electronic states, 2 runs (64 to 78 atoms): 18 to 23 s each on 16 vCPUs (AMD EPYC).", "rev-vdW-DF2 force constants of an adsorbate by finite differences in the DFT code, 3 runs (78 atoms): 269 to 335 s each on 16 vCPUs (AMD EPYC)."]}